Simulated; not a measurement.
{"formula": "Li2CeBr6", "space_group": "P-31m", "property": "phonon spectrum", "method": {"name": "harmonic phonons by finite displacements in r²SCAN+rVV10", "program": "Our DFT code for the forces and phonopy 4.13 for the interpolation, with our own scripts for the force constants and sums", "known_error": "In our tests of r²SCAN on insulators without moments, the highest optical frequency at Γ, without any longitudinal shift, was typically 1.3% from the measured one (91 crystals) and the entropy at 298 K 1.2% (62), with nine in ten within about 6 and 4%, but one soft polar mode was 30% too low."}, "notes": ["The force constants are from frozen waves at 4 distinct wavevectors, on a superlattice that is at least 12 Å across.", "The LO–TO splitting is from Born charges and ε∞ found by perturbation theory in our DFT code with r²SCAN.", "The optical frequencies at Γ are without the shift of the longitudinal modes.", "The sums over the modes are given whether or not the crystal survives to each temperature, and leave out anharmonicity and thermal expansion.", "An instability between the calculated wavevectors could be missed, as could a weak one to a uniform strain.", "The Debye temperature is that of a Debye spectrum with the same mean frequency, and can lie far from the usual one, which rests on the sound waves.", "The dispersion's lines are in the reciprocal axes of the conventional cell, and run from Γ up to the wave that doubles the primitive cell. A point with * is interpolated, which is least sure for the lowest branches, and can make a real mode imaginary. At ζ = 0 the longitudinal modes have their shift for that direction.", "The remaining notes are on the crystal's structure and ground state.", "r²SCAN leaves the 4f electron of trivalent Ce at the Fermi level, which can make an insulator a metal. A partly filled 4f shell has several states in r²SCAN, and a calculation can end in one that is up to 0.1 eV per atom above the lowest.", "The gap of a halide in r²SCAN+rVV10 is typically 25 to 35% too narrow, by our tests."], "caution": "Some of these results are doubtful; see the notes after them.", "structure": {"cell": {"a": 6.838, "c": 6.28}, "sites": [["Li", "2c", "1/3", "2/3", 0], ["Ce", "1a", 0, 0, 0], ["Br", "6k", 0.3385, 0, 0.2464]], "relaxed_in": "r²SCAN+rVV10", "starting_structure": "a calculated one, made by putting other elements into a structure from the Materials Project or the Crystallography Open Database and relaxing it with the learned potential PET-OMat"}, "values": {"has_imaginary_modes": false, "highest_frequency_cm-1": 279, "optical_frequencies_at_gamma_cm-1": [54, 64, 65, 65, 72, 72, 84, 84, 91, 91, 94, 104, 143, 143, 152, 174, 176, 182, 182, 222, 222, 235, 235, 256], "highest_longitudinal_frequency_at_gamma_cm-1": 278, "frequencies_at_zone_boundary_cm-1": {"A": [20, 20, 43, 60, 60, 60, 63, 63, 69, 88, 88, 91, 96, 96, 96, 140, 140, 154, 173, 174, 182, 182, 223, 223, 236, 236, 279], "M": [32, 41, 42, 50, 60, 65, 66, 69, 75, 76, 77, 81, 93, 101, 101, 134, 147, 163, 172, 174, 183, 196, 212, 217, 247, 270, 277], "L": [39, 45, 46, 55, 58, 59, 63, 66, 72, 75, 76, 81, 95, 98, 102, 138, 148, 164, 171, 174, 181, 196, 221, 224, 236, 256, 266]}, "dispersion_cm-1": {"(ζ, 0, 0)": {"ζ = 0": [0, 0, 0, 54, 64, 65, 65, 72, 73, 84, 87, 91, 91, 94, 104, 143, 143, 152, 174, 176, 181, 213, 222, 235, 235, 256, 273], "ζ = 1/4*": [16, 25, 39, 52, 59, 66, 67, 70, 71, 79, 82, 87, 92, 98, 103, 136, 145, 162, 168, 175, 188, 196, 211, 241, 244, 256, 274], "ζ = 1/2": [32, 41, 42, 50, 60, 65, 66, 69, 75, 76, 77, 81, 93, 101, 101, 134, 147, 163, 172, 174, 183, 196, 212, 217, 247, 270, 277]}, "(ζ, ζ, 0)": {"ζ = 0": [0, 0, 0, 54, 64, 65, 65, 72, 73, 84, 87, 91, 91, 94, 104, 143, 143, 152, 174, 176, 181, 213, 222, 235, 235, 256, 273], "ζ = 1/3*": [36, 47, 48, 48, 52, 52, 69, 69, 73, 77, 85, 85, 91, 100, 100, 139, 139, 173, 178, 178, 185, 192, 201, 201, 264, 264, 278], "ζ = 1/2": [32, 41, 42, 50, 60, 65, 66, 69, 75, 76, 77, 81, 93, 101, 101, 134, 147, 163, 172, 174, 183, 196, 212, 217, 247, 270, 277]}, "(0, 0, ζ)": {"ζ = 0": [0, 0, 0, 55, 64, 65, 65, 72, 72, 84, 84, 91, 91, 94, 104, 143, 143, 153, 174, 176, 181, 181, 222, 222, 235, 235, 278], "ζ = 1/4*": [14, 14, 29, 57, 62, 62, 66, 67, 67, 86, 86, 93, 94, 94, 101, 142, 142, 153, 174, 174, 182, 182, 222, 222, 235, 235, 279], "ζ = 1/2": [20, 20, 43, 60, 60, 60, 63, 63, 69, 88, 88, 91, 96, 96, 96, 140, 140, 154, 173, 174, 182, 182, 223, 223, 236, 236, 279]}}, "density_of_states": {"bin_width_cm-1": 20, "percent_of_modes": [1, 6, 13, 19, 13, 4, 3, 5, 10, 7, 5, 3, 6, 5]}, "mean_frequency_cm-1": 126, "mean_frequency_by_element_cm-1": {"Li": 213, "Ce": 130, "Br": 96}, "debye_temperature_of_the_mean_frequency_K": 242, "widest_gap_cm-1": 30, "branch_groups": [{"branches": 15, "range_cm-1": [0, 104], "kinetic_energy_percent": {"Br": 89}}, {"branches": 12, "range_cm-1": [134, 279], "kinetic_energy_percent": {"Li": 49, "Br": 39, "Ce": 13}}], "zero_point_energy_meV_per_atom": 23.4, "vibrational_free_energy_meV_per_atom": {"50 K": 22, "100 K": 15, "200 K": -12, "298 K": -51, "600 K": -213, "1000 K": -489}, "vibrational_entropy_J_per_K_mol_atoms": {"50 K": 7.9, "100 K": 18.5, "200 K": 33.1, "298 K": 42.4, "600 K": 59.5, "1000 K": 72.2}, "isochoric_heat_capacity_J_per_K_mol_atoms": {"50 K": 11.6, "100 K": 18.6, "200 K": 22.9, "298 K": 24.0, "600 K": 24.7, "1000 K": 24.9}, "isochoric_specific_heat_at_298_K_J_per_g_K": 0.341, "mean_on_site_force_constant_N_per_m": {"Li": 19, "Ce": 194, "Br": 56}, "rms_displacement_along_one_axis_at_298_K_Å": {"Li": 0.202, "Ce": 0.133, "Br": 0.155}, "rms_displacement_along_one_axis_at_0_K_Å": {"Li": 0.112, "Ce": 0.041, "Br": 0.054}, "rms_displacement_by_axis_at_298_K_Å": {"Li": {"c": 0.236, "perpendicular to c": 0.183}, "Ce": {"c": 0.155, "perpendicular to c": 0.121}, "Br": {"c": 0.157, "perpendicular to c": 0.154}}}, "ground_state": {"method": "r²SCAN+rVV10", "program": "our DFT code", "energy_above_hull_meV_per_atom": 0, "magnetic_order": "none"}, "repeats": [{"of": "harmonic phonons", "report": ["VASP repeated the harmonic phonons with r²SCAN+rVV10, on our DFT code's structure, at all its wavevectors. The Born charges and ε∞ are our DFT code's.", "Stability of the harmonic phonons in r²SCAN+rVV10: no mode is imaginary at the wavevectors that were calculated, and the interpolation finds none between them, though it can miss a weak instability to a uniform strain.", "At Γ the optical modes are at 54, 63, 66 (×2), 72 (×2), 84 (×2), 91 (×2), 95, 104, 144 (×2), 154, 176, 179, 184 (×2), 226 (×2), 240 (×2) and 258 cm⁻¹. That is without the field of a longitudinal wave, with which the highest is 280 cm⁻¹. No mode elsewhere is higher.", "On the zone's boundary, where a wave doubles the cell, the lowest mode at each point is 22 cm⁻¹ at A, 30 cm⁻¹ at M and 39 cm⁻¹ at L. The softest has 75% of its kinetic energy on Br and 23% on Ce, and moves the atoms mostly perpendicular to c.", "Branches, with each element's share of their kinetic energy: 15 from 0 to 104 cm⁻¹ (89% Br); 12 from 137 to 280 cm⁻¹ (49% Li, 39% Br, 13% Ce). The gap between them is 33 cm⁻¹ wide, and the frequency of its upper edge is 1.32 times that of its lower edge.", "The mean frequency is 128 cm⁻¹. By element it is 219 for Li, 130 for Ce and 97 for Br. At 298 K the root-mean-square displacement along one axis, averaged over all directions, is 0.199 Å for Li, 0.135 Å for Ce and 0.156 Å for Br. The displacements are rough, since they rest on long waves that slide layers, chains or molecules past one another.", "The zero-point energy is 23.7 meV per atom, and the vibrational free energy, with it, is −50 meV per atom at 298 K, −212 at 600 K and −487 at 1000 K. At 298 K the entropy is 42.3 and the heat capacity at constant volume 23.9 J/(K·mol of atoms), which is 96% of 3R. These leave out anharmonicity and thermal expansion.", "For this check both codes moved the atoms by about 0.025 Å, and not the first run's 0.003, so our test by energy that the electrons kept their state is looser. VASP's energy at rest isn't tested, since the codes' energies can't be compared.", "VASP repeated the forces on our DFT code's structure."], "run_times": {"this_calculation": ["Our DFT code, r²SCAN+rVV10 single point, 30 runs: from 7 s (9 atoms, 96 k-points) to 29 s (18 atoms, 48 k-points) on 16 vCPUs (Intel Xeon), summing to 8.2 min.", "phonopy, phonon spectrum and thermal properties from given force constants (9 atoms): 2 s on 4 vCPUs (Intel Xeon)."]}}], "notes_on_the_results": {"notes": ["The zone's boundary is listed only where a wave doubles the cell. The softest mode there has 74% of its kinetic energy on Br and 23% on Ce, and moves the atoms mostly perpendicular to c.", "The displacements are rough, since they rest on long waves that slide layers, chains or molecules past one another.", "The remaining notes are on the crystal's structure and ground state.", "Its Ce comes out tetravalent, with no moment, which is doubtful in a compound without N, O, F or Cl: in our tests Ce was trivalent in all 30 such compounds that had a gap and a measured structure, though most of their formulas ask for that. So the real crystal, if it exists, may have moments on Ce, and then a narrower gap or none, whatever the method's usual error."]}, "run_times": {"this_property": ["Our DFT code, r²SCAN+rVV10 single point (9 atoms, 96 k-points): 19 s on 4 vCPUs (Intel Xeon).", "Our DFT code, r²SCAN+rVV10 single point, 30 runs: from 6 s (9 atoms, 96 k-points) to 27 s (18 atoms, 48 k-points) on 16 vCPUs (Intel Xeon), summing to 8.7 min.", "Our DFT code, r²SCAN DFPT permittivity and Born charges with their ground state (9 atoms, 96 k-points, 96-point k-mesh for the field's response in a reduced basis, 360-point k-mesh for the sum of the electric susceptibility): 2.2 min on 16 vCPUs (Intel Xeon).", "phonopy, phonon spectrum and thermal properties from given force constants (9 atoms): 3 s on 4 vCPUs (AMD EPYC).", "phonopy, phonon density of states from given force constants (9 atoms): 2 s on 4 vCPUs (AMD EPYC).", "phonopy, phonon dispersion from given force constants (9 atoms): 2 s on 4 vCPUs (AMD EPYC).", "Together these used 2.9 vCPU-hours."]}}